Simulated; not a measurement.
{"formula": "Tl3Bi2PuTe6", "space_group": "C2/m", "property": "magnetic ground state among collinear orders", "method": {"name": "r²SCAN+rVV10", "program": "dft", "known_error": "On compounds of Ce, Yb and the actinides in our tests, it told rightly whether a magnet has a net moment or is an antiferromagnet in 29 of 41, and gave moments to 30 of 43 that have no magnetic order."}, "notes": ["The moments are spins alone, and a site's is that within a sphere whose radius is about 0.4 of its atom's shortest bond.", "A label such as Te1 counts that element's sites, in the structure's order.", "The values with spin–orbit coupling rest on a further run, with no atom moved and the spins started along c. All the others leave it out. A small change in an actinide's spin doesn't show that the coupling matters little.", "A partly filled 5f shell has several states in r²SCAN, and a calculation can end in one that is up to 0.1 eV per atom above the lowest, with another gap and another ranking of the magnetic orders.", "The moments on plutonium are the spins alone, without the orbital moment, which opposes the spin and is usually as large or larger. The real moments on plutonium, and their order, may be quite different, or they may vanish. With five 5f electrons plutonium's real moment is about 1 μB at most, and with six it is zero, so a larger spin here doesn't mean a larger real moment.", "The ground state's band edges weren't searched for again with spin–orbit coupling, so its gap with that may be too wide. The ground state's two gaps alone don't show whether spin–orbit coupling has inverted the bands.", "With moments on an open 5f shell, the gap in r²SCAN+rVV10 was typically one to two thirds of HSE06's in our tests, both without spin–orbit coupling, which may narrow them.", "With spin–orbit coupling a gap in r²SCAN+rVV10 is usually too narrow, unless the bands are inverted, so it needn't be nearer the real one than the gap without."], "caution": "Some of these results are doubtful; see the notes after them.", "structure": {"cell": {"a": 7.848, "b": 13.577, "c": 8.322, "beta": 108.19}, "sites": [["Tl", "2a", 0, 0, 0], ["Tl", "4g", 0, 0.3339, 0], ["Bi", "4h", 0, 0.1662, 0.5], ["Pu", "2d", 0, 0.5, 0.5], ["Te", "4i", 0.2399, 0, 0.7212], ["Te", "8j", 0.2415, 0.333, 0.724]], "relaxed_in": "r²SCAN+rVV10", "starting_structure": "a calculated one from the Alexandria database"}, "values": {"magnetic_order": "antiferromagnetic", "kind_of_order_is_decided_in_this_method": true, "net_moment_μB_per_formula_unit": 0.0, "site_moments_μB": {"Pu": [4.99, -4.99], "Te1": [0.03, -0.03], "Te2": [0.03, -0.03]}, "with_spin_orbit": {"sizes_of_spin_moments_μB": {"Pu": 4.8}}, "without_it_on_the_same_k_points": {"sizes_of_spin_moments_μB": {"Pu": 4.99}}, "list_of_orders": [{"order": "the ground state's order (spins opposed in half of the Pu–Pu pairs at 7.84 Å and none at 8.33 Å)", "energy_meV_per_magnetic_atom": -3.2}, {"order": "spins opposed in all of the Pu–Pu pairs at 7.84 Å and none at 8.33 Å", "energy_meV_per_magnetic_atom": -2.6}, {"order": "spins opposed in none of the Pu–Pu pairs at 7.84 Å and all at 8.33 Å", "energy_meV_per_magnetic_atom": -1.9}, {"order": "parallel spins", "energy_meV_per_magnetic_atom": 0}]}, "ground_state": {"method": "r²SCAN+rVV10", "program": "dft", "energy_above_hull_meV_per_atom": 7}, "notes_on_the_results": {"notes": ["By their coarse meshes of k-points, the list's energies can be several meV off.", "Spins are opposed in 2/3 of the Pu–Pu pairs at 7.84 Å and in none at 8.32 Å. The spins form alternating (110) layers, 6.5 Å apart. With its spins parallel, the net moment is 5.00 μB per formula unit, which counts the spin outside the spheres too.", "This is the lowest state found from six collinear starts. The list's distances and energies, per Pu, are from rougher runs with fewer k-points, on the structure relaxed from parallel spins. With the two compared states relaxed and with the full k-points, this state lies 8.1 meV per Pu below parallel spins. The list leaves out further states, from +8.8 up.", "In its magnetic order, a distortion shifts atoms by up to 0.01 Å, which is averaged out in the structure that is given."]}}